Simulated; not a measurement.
{"formula": "ZnMn3O7·3H2O", "space_group": "R-3", "property": "Bader charges", "method": {"name": "r²SCAN+U+rVV10 (U = 1.7 eV on Mn), with Bader's analysis of the density", "program": "our DFT code", "known_error": "In our tests on over 100 crystals, our DFT code's and VASP's mean charges of an element differed by 0.01 e in the median, and by about 0.3 e at most, in perchlorates, where our DFT code's match a calculation with all the electrons."}, "notes": ["Sites are numbered by element in the order of the structure's list, and are given only where an element's atoms differ by 0.05 e or more.", "A Bader charge is not an oxidation state: in a salt it's usually smaller, and in an alloy it also counts how the atoms share the space.", "Our own script averages the atoms' charges, and gives any maximum of the density on a bond between two like atoms of a non-metal or metalloid to those atoms.", "The remaining notes are on the crystal's structure and ground state.", "In our tests on oxides, the gap in r²SCAN with a U missed measured ones by 0.5 eV on average, and was about as often too wide as too narrow.", "r²SCAN+U+rVV10 can choose the wrong magnetic order, or give one to a crystal that really has none."], "caution": "The crystal's structure or ground state is in some doubt; see the notes after the results.", "values": {"mean_charges_e": {"Zn": 1.45, "Mn": 1.99, "O": -1.12, "H": 0.63}, "charges_of_unlike_sites_e": {"O1": -1.07, "O2": -1.06, "O3": -1.09, "O4": -1.23}, "mean_basin_volumes_Å3": {"Zn": 8.7, "Mn": 6.7, "O": 12.6, "H": 1.6}}, "structure": {"cell": {"a": 7.527, "c": 20.405}, "sites": [["Zn", "6c", 0, 0, 0.1015], ["Mn", "18f", 0.0514, 0.2435, 0.666], ["O", "6c", 0, 0, 0.2871], ["O", "18f", 0.0445, 0.2389, 0.3812], ["O", "18f", 0.0544, 0.2595, 0.9488], ["O", "18f", 0.0647, 0.2493, 0.1649], ["H", "18f", 0.0221, 0.7121, 0.5215], ["H", "18f", 0.0032, 0.7739, 0.7925]], "relaxed_in": "r²SCAN+U+rVV10 (U = 1.7 eV on Mn)", "starting_structure": "a measured one from the Crystallography Open Database"}, "ground_state": {"method": "r²SCAN+U+rVV10", "program": "our DFT code", "energy_above_hull_meV_per_atom": 0, "magnetic_order": "ferromagnetic", "kind_of_order_is_decided_in_this_method": false}, "notes_on_the_results": {"notes": ["The remaining notes are on the crystal's structure and ground state.", "The magnetic order is undecided, since the lowest states are too close to rank with confidence.", "The gap depends on the order: in r²SCAN+U+rVV10 and on the same k-points, another state, with opposed spins and no net moment, has a gap that is 0.07 eV wider."]}, "run_times": {"this_property": ["Our DFT code, r²SCAN+U+rVV10 single point with Bader charges (40 atoms, 128 k-points, spin-polarised): 62 s on 16 vCPUs (AMD EPYC)."]}}